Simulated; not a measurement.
{"molecule": "WCl5(C2H4)", "what": "How pentachloro(ethylene)tungsten ionises, takes up an electron and breaks into ions, in the gas", "formula": "C2H4Cl5W", "ligands": {"C2H4": "ethylene"}, "about": "Each species is calculated as one molecule in vacuum, in its lowest form found. Molecules are chosen to fill series, and some have never been made.", "series": ["The ions of MCl5(C2H4), in the gas", "The ions of WCl5L (L neutral), in the gas", "Ions by the loss of Cl from MCl5(C2H4), in the gas", "Ions by the loss of Cl from WCl5L (L neutral), in the gas", "Ions by the loss of C2H4 from MCl5(C2H4), in the gas", "Ions by the loss of L from WCl5L (L neutral), in the gas"], "method": {"program": "PySCF 2.15.1, with density fitting. Our own code converges most of its orbitals, by direct minimisation, moves the atoms, and does some of its sums in a faster order.", "structures": "Relaxed in ωB97X-D3(BJ) and def2-TZVP (def2-SVP on C and H past 12 atoms), with core potentials beyond Kr, and with diffuse s and p functions for an anion. Differences of its forces gave the harmonic vibrations. Hirshfeld's charges and spins rest on spherical, spin-restricted Hartree–Fock atoms in their ground configurations, with fractional fillings.", "search": "A neutral's shapes, conformers and spins were searched with the learned potential OrbMol-v2, and then with DFT. Each ion was relaxed in its likely spins, first in def2-SVP, from the neutral's structure, from forms that the potential proposed and, with up to 8 atoms, from stretched and bent ones. It's the lowest form that any start reached, even if its bonds changed. Other isomers weren't searched for, and may lie lower. For WCl5(C2H4)⁻ and WCl4(C2H4)⁺, a low form with other bonds that the search had passed over was then tried in ωB97M-V. Whatever its spin, such a further form is given only if, with the shared terms, it's over 0.05 eV below the first in ωB97M-V, and below it in another functional too.", "energies": "Differences of single points on those structures, with all electrons and scalar relativity (X2C), in x2c-TZVPPall with diffuse s, p and d functions (on H, x2c-TZVPall with a diffuse s). Each electronic state is the lowest found in ωB97X-D3(BJ), and the other methods start from it. Open shells are unrestricted, and so is a singlet where that was found to lower it. The main method is ωB97M-V, whose VV10 term is added after convergence, and B2GP-PLYP is a double hybrid. Each species has the spin that is lowest in ωB97M-V, unless all three other functionals put another lower. PBE0, and r²SCAN more so, tend to spread a hole or an extra electron too widely, which makes such ions too stable. An anion counts only if it holds its electron, in ωB97M-V and at its own structure, since the energy of one that doesn't depends on the basis.", "shared_terms": "Every method's value includes the same spin–orbit shift, from two-component X2C with Boettger's screening, in a split-valence basis, with 30% exact and 70% non-collinear Slater exchange, whose spin part is scaled where a transition metal's spin would otherwise change. In tests that scaling itself lowered a state by up to 0.14 eV (2% of an ionisation energy), and which states had it isn't recorded. The shift can also miss much of a degenerate level's lowering, which matters most in small radicals of heavy metals. Adiabatic values and thresholds are for 0 K, with the same unscaled zero-point energies. Vertical ones have none. An affinity is positive where the anion lies below the neutral.", "neutrals_whose_search_was_refined_in_PBE0-D3(BJ)_in_dft": ["WCl5(C2H4)", "WCl5", "C2H4"]}, "checks_against_measurements": ["On 24 measured vertical ionisation energies of transition metals' compounds (d⁰ and d¹⁰ halides and oxides, metallocenes and two carbonyls), ωB97M-V is off by a mean of 0.22 eV (2.3%), which passes the limit of 5% that was set beforehand, as do its trends. It had no case like this one, so this counts as unchecked.", "On 23 measured adiabatic ionisation energies of transition metals' compounds (small oxides, carbonyls, Cp compounds and three monofluorides), ωB97M-V is off by a mean of 0.22 eV (2.9%), which passes the limit of 5% that was set beforehand, as do its trends. It had no case like this one, so this counts as unchecked.", "On 36 measured adiabatic electron affinities of transition metals' compounds (mostly oxides and carbonyls, with only two halides), ωB97M-V is off by a mean of 0.20 eV (9.8%), which passes the limit of 12% that was set beforehand, as do its trends. It had no case like this one, so this counts as unchecked.", "On 14 measured vertical detachment energies (two thirds of them of metal halides' closed-shell anions), ωB97M-V is off by a mean of 0.13 eV (2.7%), but that is too few to judge. It gave no value for 1 more. Its mean signed error is -2.0%, and its largest is 0.22 eV. Its differences between related molecules are 17% off, and 5 of the 5 that are clearly not zero have the right sign. The other methods' mean errors are PBE0-D3(BJ) 11.1% on 14, r²SCAN-D4 15.0% on 14, B2GP-PLYP-D3(BJ) 5.4% on 14, CCSD(T) 1.2% on 14.", "On 16 measured thresholds of dissociative ionisation (of halomethanes, three hydrides and three carbonyls), ωB97M-V is off by a mean of 0.25 eV (2.1%), which passes the limit of 3% that was set beforehand, as do its trends. It had no case like this one, so this counts as unchecked.", "Vertical affinities and the other thresholds have no check of their own."], "check_of_the_search": "120 of these molecules, of up to 25 atoms, were drawn at random and calculated again from other starts, with twice the search. Of 63 main-group ones, 59 kept their ionisation energies and adiabatic affinity within 0.05 eV (about 0.5% of an ionisation energy), and in 1 a value changed by over 0.2 eV or only one search found the ion. Of 57 with a transition metal, 54 kept their ionisation energies and adiabatic affinity within 0.05 eV (about 0.5% of an ionisation energy), and in none a value changed by over 0.2 eV or only one search found the ion.", "check_in_a_second_code": "Psi4 1.11 repeated ωB97M-V's single points for 56 small molecules drawn at random, from its own first guess and with no search for the electronic state. Of 99 adiabatic ionisation energies and affinities, 88 agree within 0.02 eV (about 0.2% of an ionisation energy, or 1% of an affinity), and 9 differ by over 0.1 eV. In 8 of those Psi4's total energies are the higher, as they would be if it stopped in a higher state. The median difference is 0.3 meV. ", "doubts": ["Some of these results are doubtful; see the notes after them."], "ionisation": {"vertical_ionisation_energy": {"eV": {"ωB97M-V": 8.77, "PBE0-D3(BJ)": 8.45, "r²SCAN-D4": 8.2, "B2GP-PLYP-D3(BJ)": 8.23}, "agreement": "They agree on its sign, and span 0.57 eV (6% of ωB97M-V's).", "of_which_eV": {"spin–orbit": 0.07}}, "adiabatic_ionisation_energy": {"eV": {"ωB97M-V": 8.58, "PBE0-D3(BJ)": 8.27, "r²SCAN-D4": 8.09, "B2GP-PLYP-D3(BJ)": 8.11}, "agreement": "They agree on its sign, and span 0.49 eV (6% of ωB97M-V's).", "of_which_eV": {"zero-point": 0.02, "spin–orbit": 0.06}}, "the_ion's_relaxation_from_the_neutral's_structure_in_ωB97M-V_eV": -0.2, "the_orbital_that_is_emptied_in_ωB97M-V": {"percent_on": {"W 5d": 61, "Cl 3p": 35}, "rms_radius_Å": 1.8, "without_that_electron_it_is_a": "singlet"}}, "attachment": {"vertical_electron_affinity": {"eV": {"ωB97M-V": 3.31, "PBE0-D3(BJ)": 3.07, "r²SCAN-D4": 2.88, "B2GP-PLYP-D3(BJ)": 3.0}, "agreement": "They agree on its sign, and span 0.43 eV (13% of ωB97M-V's).", "of_which_eV": {"spin–orbit": 0.08}}, "adiabatic_electron_affinity": {"eV": {"ωB97M-V": 3.61, "PBE0-D3(BJ)": 3.35, "r²SCAN-D4": 3.23, "B2GP-PLYP-D3(BJ)": 3.28}, "agreement": "They agree on its sign, and span 0.38 eV (11% of ωB97M-V's).", "of_which_eV": {"zero-point": 0.03, "spin–orbit": 0.05}}, "anion's_vertical_detachment_energy": {"eV": {"ωB97M-V": 3.91, "PBE0-D3(BJ)": 3.62, "r²SCAN-D4": 3.41, "B2GP-PLYP-D3(BJ)": 3.53}, "agreement": "They agree on its sign, and span 0.50 eV (13% of ωB97M-V's).", "of_which_eV": {"spin–orbit": 0.07}}, "the_ion's_relaxation_from_the_neutral's_structure_in_ωB97M-V_eV": -0.3, "the_extra_electron's_orbital_in_the_relaxed_anion_in_ωB97M-V": {"percent_on": {"W 5d": 67, "Cl 3p": 30}, "rms_radius_Å": 1.7, "without_that_electron_it_is_a": "doublet"}}, "breaking": {"a_threshold_is": "The least energy that an electron has to bring, for two parts at rest in their lowest forms. An ion can appear later than that, since no barrier or rate of breaking is calculated, and attachment happens only at the molecule's resonances, which aren't calculated either. A negative threshold means that the step gives out energy. To break a bond into neutrals or an ion pair, an electron usually has to excite the molecule first, which can take several eV more than the energy given. Only the breaks that are listed were calculated, and another, such as one within a ligand or the loss of H2 or HX, may need less.", "breaks": [{"parts": [{"species": "WCl4(C2H4)", "name": "tetrachloro(ethylene)tungsten", "spins": {"WCl4(C2H4)": "singlet", "WCl4(C2H4)⁺": "doublet", "WCl4(C2H4)⁻": "doublet"}, "in_ωB97M-V_eV": {"adiabatic ionisation energy": 7.97, "adiabatic electron affinity": 3.37}}, {"species": "Cl", "name": "chlorine atom", "spins": {"Cl": "doublet", "Cl⁺": "triplet", "Cl⁻": "singlet"}, "in_ωB97M-V_eV": {"adiabatic ionisation energy": 12.99, "adiabatic electron affinity": 3.59}}], "thresholds": [{"bond dissociation energy at 0 K": "WCl5(C2H4) → WCl4(C2H4) + Cl", "eV": {"ωB97M-V": 2.57, "PBE0-D3(BJ)": 2.49, "r²SCAN-D4": 2.57, "B2GP-PLYP-D3(BJ)": 2.53}, "agreement": "They agree on its sign, and span 0.08 eV (3% of ωB97M-V's).", "of_which_eV": {"zero-point": -0.06, "spin–orbit": -0.02}}, {"dissociative ionisation": "e⁻ + WCl5(C2H4) → WCl4(C2H4)⁺ + Cl + 2 e⁻", "eV": {"ωB97M-V": 10.54, "PBE0-D3(BJ)": 10.5, "r²SCAN-D4": 10.54, "B2GP-PLYP-D3(BJ)": 10.51}, "agreement": "They agree on its sign, and span 0.04 eV (0% of ωB97M-V's).", "of_which_eV": {"zero-point": -0.04, "spin–orbit": -0.03}, "dissociation_energy_of_WCl5(C2H4)⁺_into_these_in_ωB97M-V_eV": 1.96}, {"dissociative ionisation": "e⁻ + WCl5(C2H4) → WCl4(C2H4) + Cl⁺ + 2 e⁻", "eV": {"ωB97M-V": 15.56, "PBE0-D3(BJ)": 15.46, "r²SCAN-D4": 15.59, "B2GP-PLYP-D3(BJ)": 15.41}, "agreement": "They agree on its sign, and span 0.18 eV (1% of ωB97M-V's).", "of_which_eV": {"zero-point": -0.06, "spin–orbit": 0.0}, "dissociation_energy_of_WCl5(C2H4)⁺_into_these_in_ωB97M-V_eV": 6.98}, {"dissociative attachment": "e⁻ + WCl5(C2H4) → WCl4(C2H4)⁻ + Cl", "eV": {"ωB97M-V": -0.8, "PBE0-D3(BJ)": -0.67, "r²SCAN-D4": -0.49, "B2GP-PLYP-D3(BJ)": -0.62}, "agreement": "They agree on its sign, and span 0.31 eV (39% of ωB97M-V's).", "of_which_eV": {"zero-point": -0.08, "spin–orbit": -0.06}, "dissociation_energy_of_WCl5(C2H4)⁻_into_these_in_ωB97M-V_eV": 2.81}, {"dissociative attachment": "e⁻ + WCl5(C2H4) → WCl4(C2H4) + Cl⁻", "eV": {"ωB97M-V": -1.01, "PBE0-D3(BJ)": -1.03, "r²SCAN-D4": -1.0, "B2GP-PLYP-D3(BJ)": -0.98}, "agreement": "They agree on its sign, and span 0.05 eV (5% of ωB97M-V's).", "of_which_eV": {"zero-point": -0.06, "spin–orbit": 0.02}, "dissociation_energy_of_WCl5(C2H4)⁻_into_these_in_ωB97M-V_eV": 2.6}, {"ion pair": "e⁻ + WCl5(C2H4) → WCl4(C2H4)⁺ + Cl⁻ + e⁻", "eV": {"ωB97M-V": 6.96, "PBE0-D3(BJ)": 6.98, "r²SCAN-D4": 6.97, "B2GP-PLYP-D3(BJ)": 7.0}, "agreement": "They agree on its sign, and span 0.04 eV (1% of ωB97M-V's).", "of_which_eV": {"zero-point": -0.04, "spin–orbit": 0.01}}]}, {"parts": [{"species": "WCl5", "name": "tungsten pentachloride", "spins": {"WCl5": "doublet", "WCl5⁺": "singlet", "WCl5⁻": "triplet"}, "in_ωB97M-V_eV": {"adiabatic ionisation energy": 8.82, "adiabatic electron affinity": 3.58}}, {"species": "C2H4", "name": "ethylene", "spins": {"C2H4": "singlet", "C2H4⁺": "doublet"}, "in_ωB97M-V_eV": {"adiabatic ionisation energy": 10.23}, "notes": ["No form of C2H4⁻ was found that holds its electron and lies less than 1 eV above C2H4, in ωB97X-D3(BJ) and without zero-point energy."]}], "thresholds": [{"bond dissociation energy at 0 K": "WCl5(C2H4) → WCl5 + C2H4", "eV": {"ωB97M-V": 0.33, "PBE0-D3(BJ)": 0.36, "r²SCAN-D4": 0.34, "B2GP-PLYP-D3(BJ)": 0.4}, "agreement": "They agree on its sign, and span 0.07 eV (21% of ωB97M-V's).", "of_which_eV": {"zero-point": -0.11, "spin–orbit": -0.05}}, {"dissociative ionisation": "e⁻ + WCl5(C2H4) → WCl5⁺ + C2H4 + 2 e⁻", "eV": {"ωB97M-V": 9.15, "PBE0-D3(BJ)": 8.91, "r²SCAN-D4": 8.67, "B2GP-PLYP-D3(BJ)": 8.81}, "agreement": "They agree on its sign, and span 0.48 eV (5% of ωB97M-V's).", "of_which_eV": {"zero-point": -0.08, "spin–orbit": 0.06}, "dissociation_energy_of_WCl5(C2H4)⁺_into_these_in_ωB97M-V_eV": 0.57}, {"dissociative ionisation": "e⁻ + WCl5(C2H4) → WCl5 + C2H4⁺ + 2 e⁻", "eV": {"ωB97M-V": 10.57, "PBE0-D3(BJ)": 10.57, "r²SCAN-D4": 10.51, "B2GP-PLYP-D3(BJ)": 10.68}, "agreement": "They agree on its sign, and span 0.17 eV (2% of ωB97M-V's).", "of_which_eV": {"zero-point": -0.17, "spin–orbit": -0.05}, "dissociation_energy_of_WCl5(C2H4)⁺_into_these_in_ωB97M-V_eV": 1.99}, {"dissociative attachment": "e⁻ + WCl5(C2H4) → WCl5⁻ + C2H4", "eV": {"ωB97M-V": -3.24, "PBE0-D3(BJ)": -2.94, "r²SCAN-D4": -2.78, "B2GP-PLYP-D3(BJ)": -2.87}, "agreement": "They agree on its sign, and span 0.46 eV (14% of ωB97M-V's).", "of_which_eV": {"zero-point": -0.12, "spin–orbit": 0.01}, "dissociation_energy_of_WCl5(C2H4)⁻_into_these_in_ωB97M-V_eV": 0.37}, {"ion pair": "e⁻ + WCl5(C2H4) → WCl5⁻ + C2H4⁺ + e⁻", "eV": {"ωB97M-V": 6.99, "PBE0-D3(BJ)": 7.27, "r²SCAN-D4": 7.38, "B2GP-PLYP-D3(BJ)": 7.41}, "agreement": "They agree on its sign, and span 0.42 eV (6% of ωB97M-V's).", "of_which_eV": {"zero-point": -0.19, "spin–orbit": 0.01}}]}], "notes": ["In ωB97M-V the lowest dissociative ionisation here is e⁻ + WCl5(C2H4) → WCl5⁺ + C2H4 + 2 e⁻, at 9.15 eV. It's the lowest in the other methods too.", "In ωB97M-V the lowest dissociative attachment here is e⁻ + WCl5(C2H4) → WCl5⁻ + C2H4, at -3.24 eV. It's the lowest in the other methods too."]}, "structures": [{"species": "WCl5(C2H4)", "spin": "doublet", "⟨S²⟩_in_ωB97M-V": 0.76, "in_ωB97X-D3(BJ)": {"parts": [{"part": "W", "count": 1, "Hirshfeld_charge_e": 0.5, "Hirshfeld_spin": 0.73}, {"part": "Cl", "count": 2, "distances_Å": {"W–Cl": 2.317}, "Hirshfeld_charge_e": -0.17, "Hirshfeld_spin": 0.09}, {"part": "Cl", "count": 1, "distances_Å": {"W–Cl": 2.239}, "Hirshfeld_charge_e": -0.09, "Hirshfeld_spin": 0.07}, {"part": "Cl", "count": 2, "distances_Å": {"W–Cl": 2.27}, "Hirshfeld_charge_e": -0.09, "Hirshfeld_spin": 0.0}, {"part": "C2H4", "count": 1, "distances_Å": {"W–C": [2.704, 2.705]}, "Hirshfeld_charge_e": 0.11, "Hirshfeld_spin": 0.03}], "angles_degrees": {"C2H4–W–Cl": [79, 90, 180], "Cl–W–Cl": [90, 101, 158, 179]}, "zero_point_energy_eV": 1.687, "atoms_Å": "W 0.000 0.000 0.000; Cl 2.053 0.823 -0.692; Cl -0.790 0.262 -2.079; Cl -2.064 -0.819 0.663; Cl -0.505 2.018 0.907; Cl 0.810 -2.117 -0.116; C 1.520 -0.069 2.237; C 0.325 -0.545 2.629; H 1.763 0.983 2.318; H 2.307 -0.729 1.896; H -0.437 0.108 3.036; H 0.106 -1.605 2.615"}}, {"species": "WCl5(C2H4)⁺", "spin": "singlet", "spins_relaxed": ["singlet", "triplet"], "starts_relaxed": {"by the learned potential": 24, "by DFT": 3}, "in_ωB97X-D3(BJ)": {"parts": [{"part": "W", "count": 1, "Hirshfeld_charge_e": 0.63}, {"part": "Cl", "count": 4, "distances_Å": {"W–Cl": 2.247}, "Hirshfeld_charge_e": 0.02}, {"part": "Cl", "count": 1, "distances_Å": {"W–Cl": 2.179}, "Hirshfeld_charge_e": 0.1}, {"part": "C2H4", "count": 1, "distances_Å": {"W–C": [2.815, 2.816]}, "Hirshfeld_charge_e": 0.2}], "angles_degrees": {"C2H4–W–Cl": [79, 85, 180], "Cl–W–Cl": [89, 95, 101, 158, 171]}, "zero_point_energy_eV": 1.704, "atoms_Å": "W 0.000 0.000 0.000; Cl 2.049 0.785 -0.482; Cl -0.764 0.251 -2.025; Cl -1.924 -0.824 0.815; Cl -0.505 1.982 0.909; Cl 0.810 -2.084 -0.104; C 1.555 -0.082 2.346; C 0.362 -0.561 2.735; H 1.797 0.971 2.442; H 2.349 -0.744 2.019; H -0.395 0.089 3.159; H 0.157 -1.626 2.736"}}, {"species": "WCl5(C2H4)⁻", "spin": "triplet", "⟨S²⟩_in_ωB97M-V": 2.01, "spins_relaxed": ["singlet", "triplet"], "electronic_energies_of_other_low_spins_over_this_one_eV": {"singlet": {"ωB97M-V": 0.2, "PBE0-D3(BJ)": 0.15, "r²SCAN-D4": 0.1, "B2GP-PLYP-D3(BJ)": 0.16, "note": "This is a mixture of spins (⟨S²⟩ is 0.71 in ωB97M-V), so the pure singlet's gap may differ much."}}, "starts_relaxed": {"by the learned potential": 40, "by DFT": 5}, "in_ωB97X-D3(BJ)": {"parts": [{"part": "W", "count": 1, "Hirshfeld_charge_e": 0.36, "Hirshfeld_spin": 1.48}, {"part": "Cl", "count": 4, "distances_Å": {"W–Cl": 2.366}, "Hirshfeld_charge_e": -0.26, "Hirshfeld_spin": 0.07}, {"part": "Cl", "count": 1, "distances_Å": {"W–Cl": 2.342}, "Hirshfeld_charge_e": -0.3, "Hirshfeld_spin": 0.13}, {"part": "C2H4", "count": 1, "distances_Å": {"W–C": [2.554, 2.555]}, "Hirshfeld_charge_e": 0.0, "Hirshfeld_spin": 0.11}], "angles_degrees": {"C2H4–W–Cl": [85, 91, 180], "Cl–W–Cl": [89, 90, 95, 171, 178]}, "zero_point_energy_eV": 1.653, "atoms_Å": "W 0.000 0.000 0.000; Cl 2.162 0.609 -0.743; Cl -0.793 0.277 -2.186; Cl -2.184 -0.603 0.679; Cl -0.415 2.234 0.633; Cl 0.544 -2.278 -0.280; C 0.215 -0.459 2.504; C 1.453 -0.119 2.097; H -0.106 -1.493 2.524; H -0.476 0.284 2.882; H 2.166 -0.870 1.779; H 1.796 0.907 2.137"}}], "notes_on_the_results": {"doubts": ["ωB97M-V lies 0.32 eV outside the other functionals' range for the vertical ionisation energy (and over 0.3 eV for the adiabatic ionisation energy and 1 threshold), so the main value is unsure. In smaller compounds of transition metals where it did so, CCSD(T) usually lay towards the others.", "The methods disagree on the spin of WCl4(C2H4): the triplet is lower in ωB97M-V, by up to 0.03 eV. The relaxed WCl4(C2H4) is taken as the singlet in every method."]}, "run_times": ["ωB97X-D3(BJ) relaxations of a neutral species, with its vibrations, and its single points in four functionals and with spin–orbit coupling, and its ions at that structure, its Hartree–Fock orbitals and its dipole in small fields, in PySCF, 3 runs (6 to 12 atoms): 1,777 to 3,333 s each on 8 vCPUs (AMD EPYC).", "search over the ions' shapes, conformers and spins, with the learned potential OrbMol-v2, 4 runs (6 to 12 atoms): 25 to 75 s each on 4 vCPUs (AMD EPYC).", "ωB97X-D3(BJ) relaxations of a cation, with its vibrations, and its single points in four functionals and with spin–orbit coupling, in PySCF, 3 runs (6 to 12 atoms): 1,019 to 2,724 s each on 8 vCPUs (AMD EPYC).", "ωB97X-D3(BJ) relaxations of an anion, with its vibrations, and its single points in four functionals and with spin–orbit coupling, in PySCF, 3 runs (6 to 12 atoms): 2,728 to 5,038 s each on 8 vCPUs (AMD EPYC).", "ωB97X-D3(BJ) relaxations of an anion, with a single point in ωB97M-V, in PySCF (12 atoms): 300 s on 8 vCPUs (AMD EPYC).", "search over shapes, conformers and spins, with the learned potential OrbMol-v2 (11 atoms): 89 s on 4 vCPUs (Intel Xeon).", "ωB97X-D3(BJ) relaxations of a cation, with a single point in ωB97M-V, in PySCF (11 atoms): 139 s on 8 vCPUs (AMD EPYC).", "ωB97X-D3(BJ) relaxations of a neutral species, with its vibrations, and its single points in four functionals and with spin–orbit coupling, and its ions at that structure, its Hartree–Fock orbitals and its dipole in small fields, in PySCF, 2 runs (1 to 6 atoms): 20 to 58 s each on 4 vCPUs (AMD EPYC).", "ωB97X-D3(BJ) relaxations of a cation, with its vibrations, and its single points in four functionals and with spin–orbit coupling, in PySCF, 2 runs (1 to 6 atoms): 14 to 63 s each on 4 vCPUs (AMD EPYC).", "ωB97X-D3(BJ) relaxations of an anion, with its vibrations, and its single points in four functionals and with spin–orbit coupling, in PySCF (1 atoms): 13 s on 4 vCPUs (AMD EPYC).", "ωB97X-D3(BJ) relaxations of an anion, in PySCF (6 atoms): 246 s on 4 vCPUs (Intel Xeon)."]}